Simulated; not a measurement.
{"formula": "KTlGeTe2S", "space_group": "C2/m", "property": "orbital make-up of the electronic states", "method": {"name": "r²SCAN+rVV10, with Löwdin's projections of the states", "program": "our DFT code", "known_error": "In our tests on 61 crystals, our DFT code and VASP agreed within 0.05 eV on a centre and 1 point on a share nine times in ten, but another choice of orbitals often changes a share by 10 to 60% of itself, and typically moves a centre by 0.1 eV, or by 0.3 for an early metal's d and 0.7 for a metal's p."}, "notes": ["Our DFT code projects the states on free atoms' orbitals, made orthogonal by Löwdin's method, and our own script averages over energy, so counts and shares are approximate.", "A shell's centre is the mean energy of the middle 80% of its filled states, over all its element's atoms, and its marks are the means around their 10% and 90% points. Its count includes its share of the bonds, so a formally empty shell has one too.", "Energies are from the valence-band top, and states are counted down to −17 eV. A shell may have gaps between its marks, so its centre is a mean and needn't be a level. Weight in a distant band can pull a mark far out, and the centre too.", "The shares of the highest filled and the lowest empty state are means over any states that are degenerate with them. Those within 0.3 eV can differ, since a flatter band nearby can outweigh that state.", "The rest of the states lies in shells that aren't named, such as most elements' outer s, or in no orbital, as between the atoms. Most metals' empty p shells aren't projected on, so their neighbours' counts and shares take in part of that weight.", "These states are calculated without spin–orbit coupling, which would split Te 5p and Tl 6p.", "The remaining notes are on the crystal's structure and ground state.", "The gap in r²SCAN+rVV10 is typically 20 to 30% too narrow, by our tests."], "values": {"filled_shells": {"K 3p": {"electrons_per_atom": 6.0, "centre_eV": -13.92, "lower_mark_eV": -14.0, "upper_mark_eV": -13.9}, "Tl 6s": {"electrons_per_atom": 1.9, "centre_eV": -4.67, "lower_mark_eV": -6.0, "upper_mark_eV": -0.9}, "Tl 6p": {"electrons_per_atom": 1.1, "centre_eV": null, "lower_mark_eV": null, "upper_mark_eV": -0.8}, "Ge 4s": {"electrons_per_atom": 1.3, "centre_eV": -9.57, "lower_mark_eV": -14.7, "upper_mark_eV": -5.9}, "Ge 4p": {"electrons_per_atom": 2.3, "centre_eV": null, "lower_mark_eV": null, "upper_mark_eV": -2.4}, "Te 5s": {"electrons_per_atom": 1.8, "centre_eV": -10.35, "lower_mark_eV": -11.6, "upper_mark_eV": -6.3}, "Te 5p": {"electrons_per_atom": 4.5, "centre_eV": -1.65, "lower_mark_eV": -4.7, "upper_mark_eV": -0.5}, "S 3p": {"electrons_per_atom": 4.6, "centre_eV": -3.15, "lower_mark_eV": -6.5, "upper_mark_eV": -1.2}}, "shares_within_0.3_eV_of_the_valence_band_top_percent": {"Te 5p": 75, "Tl 6s": 14, "Tl 6p": 4, "S 3p": 3, "Ge 4p": 1, "the rest": 2}, "shares_within_0.3_eV_of_the_conduction_band_bottom_percent": {"Te 5p": 31, "Ge 4s": 25, "S 3p": 16, "Tl 6p": 15, "Ge 4p": 3, "Te 5s": 2, "Tl 6s": 1, "the rest": 6}, "shares_of_the_highest_filled_state_percent": {"Te 5p": 78, "Tl 6s": 15, "S 3p": 2, "Ge 4p": 1, "Tl 6p": 1, "the rest": 2}, "shares_of_the_lowest_empty_state_percent": {"Te 5p": 37, "Ge 4s": 25, "Tl 6p": 15, "S 3p": 11, "Ge 4p": 3, "Tl 6s": 2, "Te 5s": 1, "the rest": 6}}, "structure": {"cell": {"a": 13.742, "b": 6.929, "c": 10.213, "beta": 125.71}, "sites": [["K", "4i", 0.243, 0, 0.854], ["Tl", "4i", 0.39, 0, 0.6148], ["Ge", "4i", 0.1067, 0, 0.1795], ["Te", "4i", 0.0871, 0, 0.4108], ["Te", "4i", 0.3185, 0, 0.253], ["S", "4g", 0, 0.2445, 0]], "relaxed_in": "r²SCAN+rVV10", "starting_structure": "a calculated one from the Open Quantum Materials Database"}, "ground_state": {"method": "r²SCAN+rVV10", "program": "our DFT code", "energy_above_hull_meV_per_atom": 24, "magnetic_order": "none"}, "notes_on_the_results": {"notes": ["Part of Tl 6p lies far down, among the s bands, which pull its lower mark down to −11.1 eV, and can pull its centre too, which comes out at −3.18 eV, so neither is given as a value.", "Part of Ge 4p lies far down, among the s bands, which pull its lower mark down to −12.5 eV, and can pull its centre too, which comes out at −5.50 eV, so neither is given as a value.", "The highest energy at which K 3p holds most of the states is −13.83 eV, and the next band begins 0.65 eV above that.", "The remaining notes are on the crystal's structure and ground state.", "The crystal's relaxation began in space group P-1 with 12 atoms in the primitive cell, and ended within 0.03 Å of the higher symmetry of space group C2/m."]}, "run_times": {"this_property": ["Our DFT code, r²SCAN+rVV10 single point with density of states (12 atoms, 60 k-points, 560-point k-mesh for the density of states): 69 s on 16 vCPUs (Intel Xeon)."]}}